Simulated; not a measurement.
{"formula": "Sc3P2Te", "space_group": "P6_3/mmc", "property": "orbital make-up of the electronic states", "method": {"name": "r²SCAN, with Löwdin's projections of the states", "program": "our DFT code", "known_error": "In our tests on 61 crystals, our DFT code and VASP agreed within 0.05 eV on a centre and 1 point on a share nine times in ten, but another choice of orbitals often changes a share by 10 to 60% of itself, and typically moves a centre by 0.1 eV, or by 0.3 for an early metal's d and 0.7 for a metal's p."}, "notes": ["Our DFT code projects the states on free atoms' orbitals, made orthogonal by Löwdin's method, and our own script averages over energy, so counts and shares are approximate.", "A shell's centre is the mean energy of the middle 80% of its filled states, over all its element's atoms, and its marks are the means around their 10% and 90% points. Its count includes its share of the bonds, so a formally empty shell has one too.", "Energies are from the Fermi level, and states are counted down to −17 eV. A shell may have gaps between its marks, so its centre is a mean and needn't be a level. Weight in a distant band can pull a mark far out, and the centre too.", "Densities of states are of both spins, and are converged to about 5%, except beside narrow peaks and in dips. Those at the Fermi level are averaged over about 0.1 eV, so beside a steep edge they take in its tail.", "The rest of the states lies in shells that aren't named, such as most elements' outer s, or in no orbital, as between the atoms. Most metals' empty p shells aren't projected on, so their neighbours' counts and shares take in part of that weight.", "The d shell of Sc is wide enough to take in part of the neighbours' states, so its weight in the filled states and at the Fermi level can be too high.", "These states are calculated without spin–orbit coupling, which would split Te 5p."], "structure": {"cell": {"a": 3.865, "c": 19.256}, "sites": [["Sc", "2a", 0, 0, 0], ["Sc", "4f", "1/3", "2/3", 0.1481], ["P", "4f", "1/3", "2/3", 0.5783], ["Te", "2b", 0, 0, 0.25]], "relaxed_in": "r²SCAN", "starting_structure": "a calculated one from the Alexandria database"}, "values": {"filled_shells": {"Sc 3d": {"electrons_per_atom": 1.9, "centre_eV": -2.97, "lower_mark_eV": null, "upper_mark_eV": -0.5}, "P 3p": {"electrons_per_atom": 4.1, "centre_eV": -3.27, "lower_mark_eV": -4.8, "upper_mark_eV": -2.2}, "Te 5s": {"electrons_per_atom": 1.7, "centre_eV": -12.17, "lower_mark_eV": -12.9, "upper_mark_eV": -10.8}, "Te 5p": {"electrons_per_atom": 4.6, "centre_eV": -3.79, "lower_mark_eV": -5.4, "upper_mark_eV": -2.0}}, "states_at_the_fermi_level_per_eV_per_atom": 0.27, "mean_states_per_eV_per_atom_in_ranges_from_the_fermi_level": {"−1.5 to 0 eV": 0.15, "−0.3 to 0 eV": 0.24, "0 to 0.3 eV": 0.35, "0 to 1.5 eV": 0.59}, "shares_at_the_fermi_level_percent": {"Sc 3d": 87, "P 3p": 4, "Te 5p": 2, "the rest": 7}, "states_at_the_fermi_level_per_eV_per_atom_of_its_element": {"Sc 3d": 0.47, "P 3p": 0.03, "Te 5s": 0.003, "Te 5p": 0.034}}, "ground_state": {"method": "r²SCAN", "program": "our DFT code", "energy_above_hull_meV_per_atom": 0, "magnetic_order": "none"}, "notes_on_the_results": {"notes": ["Part of Sc 3d lies far down, among the s bands, which pull its lower mark down to −7.7 eV, so that isn't given as a value.", "Within 1.5 eV of the Fermi level the density of states, per eV and atom and averaged over about 0.1 eV, is highest (1.00) at the upper end of that range. Within 1.5 eV of the Fermi level it is lowest (0.066) at −1.05 eV."]}, "run_times": {"this_property": ["Our DFT code, r²SCAN single point with density of states (12 atoms, 363 k-points, 1,600-point k-mesh for the density of states): 20 s on 16 vCPUs (AMD EPYC)."]}}